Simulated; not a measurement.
{"pair": "Rb–Hf", "atomic_numbers": [37, 72], "series": ["Short-range repulsion between Rb and another atom", "Short-range repulsion between Hf and another atom"], "about": "The energy of two neutral atoms as they're pushed together, over that of the separate atoms in the same method. It sets how an ion scatters and slows in plasma etching, sputtering and implantation. Each value is that of the lowest electronic state found with the nuclei at rest. A real collision can be too fast to stay in that state, and can eject electrons, and in a solid the neighbours change the last few eV.", "method": "All-electron calculations in PySCF, spin-unrestricted, with scalar relativity (spin-free X2C), Gaussian nuclei, density fitting and no spin–orbit coupling. The basis is Dyall's uncontracted all-electron triple-zeta one, to which we added even-tempered diffuse functions, and d and f functions in its gaps. It has no counterpoise correction. Of the functionals, r²SCAN is the main one, and only ωB97M-V has a term for dispersion.", "search": "At each distance r²SCAN searched the spins and the numbers of filled σ, π, δ and φ orbitals, in the like double-zeta basis, with real orbitals and the symmetry C2v. It moved one electron at a time, tried the neighbouring distances' configurations and orbitals, and tried opposite spins on the two atoms. The other methods ranked up to twelve of its configurations within 2 eV of its lowest, in that basis. Its own lowest few and each of theirs were then run in the triple-zeta basis, where each method gives its lowest. They all start from r²SCAN's orbitals, so they can miss a state that it puts higher or lacks, as where Hartree–Fock would part the two spins further, or slide into another of the same symmetry. No solution's stability was tested, so one may be a saddle point, and too high. For each free atom, up to eight within 2 eV were run in every method. A d-block atom was also run from every high-spin filling of its s and d orbitals, and of their hybrids. Under about 100 eV, Hartree–Fock then made a like search of its own for the pair, and gives the lower of its two results. MP2 and CCSD(T) weren't run on that search's states.", "correlated_methods": "CCSD(T) is unrestricted MP2 in the triple-zeta basis, plus the difference between CCSD(T) and MP2 in the double-zeta one, without its highest empty orbitals. For the pair it's the lowest over the configurations that are lowest in r²SCAN, ωB97M-V or MP2. A run with an amplitude over 0.6 has broken down, and isn't counted, for the pair or for an atom. CCSD(T) also needs the same Hartree–Fock determinant in both bases. So under 100 eV it isn't given where a jump in the difference between their MP2 correlation energies suggests otherwise, as at about 0.2% of points. MP2 and CCSD(T) correlate the outer 35 of the 109 electrons, and are given only at distances where a gap still lies between those and the rest. In MP2 tests of four heavy pairs that freeze shallow shells, that raised the repulsion by up to 4% at 20 to 110 eV, and by up to 16% at a few eV.", "formulas": "ZBL, Kr–C and Molière aren't calculations of this pair. They're the general screened Coulomb formulas that simulators of sputtering and implantation use, with the last two on Firsov's screening length, as in SDTrimSP's manual (Mutzke et al., report IPP 2019-02).", "numerical_checks": "A sample of 89 pairs was searched again, about twice as widely. Atoms with open d shells are the hardest to search, and there is one such atom in 39 of those pairs, and two in 14. Of the sample's 1845 distances, the second search was over 0.05 eV lower at 5 (at worst by 0.08 eV, for Mg–La at 2.2 Å, or 4% of its energy of 2.11 eV), and the first at 4 (at worst by 0.12 eV, for Br–Zr at 2 Å, or 7.1% of its energy of -1.67 eV). At 24 test geometries of 12 pairs, a much finer grid, exact integrals on the same density, and dropping fewer nearly dependent functions each moved r²SCAN's repulsion by at most 0.004 eV, and at most 0.7%.", "lab_check": "This sort of pair hasn't been checked against measurements, which we have only for pairs of noble gases. Pairs of noble gases missed our check against 26 curves of 14 pairs, which were fitted to the scattering of fast beams between 1954 and 1974, and mostly come from one review (Leonas, Sov. Phys. Usp. 15, 266 (1973)). At the middles of those curves, from 0.4 to 78 eV, r²SCAN's closest approach is off by a mean 5.4% (the mark was 5%, the signed mean is +3.7% and the worst 13%), CCSD(T)'s by 5.4% and the ZBL formula's by 9.7%. In its changes between pairs, of a mean 0.61 Å, r²SCAN is off by 21% (the mark was a third), with the right sign in 219 of the 222 over 0.1 Å.", "doubts": ["All the methods lack spin–orbit coupling, which is strong in Hf. In rough tests of six pairs with W, Pt, Pb or Bi (smeared r²SCAN without spin, in the double-zeta basis), it raised the repulsion by 8 to 48% at 2 to 5 eV, and moved it by up to 5% near 35 eV, and by at most 0.6% over 200 eV. So the last few eV are probably too low, and the free atom's spin needn't be the real one's."], "free_atoms_in_r²SCAN": {"Rb": {"spin": 1, "highest_filled_level_eV": -2.49}, "Hf": {"spin": 2, "highest_filled_level_eV": -3.78}}, "energies_eV": [{"distance_Å": 0.35, "r²SCAN": 9065.9, "LDA": 9047.1, "PBE0": 9060.4, "ωB97M-V": 9065.7, "Hartree–Fock": 9066.0, "ZBL": 10036.0, "Kr–C": 9112.0, "Molière": 10363.4}, {"distance_Å": 0.4, "r²SCAN": 6195.3, "LDA": 6180.0, "PBE0": 6191.8, "ωB97M-V": 6196.4, "Hartree–Fock": 6198.1, "ZBL": 6911.1, "Kr–C": 6221.2, "Molière": 7401.0}, {"distance_Å": 0.45, "r²SCAN": 4369.9, "LDA": 4357.6, "PBE0": 4367.7, "ωB97M-V": 4371.7, "Hartree–Fock": 4374.1, "MP2": 4375.3, "CCSD(T)": 4376.1, "ZBL": 4894.0, "Kr–C": 4362.4, "Molière": 5397.5}, {"distance_Å": 0.5, "r²SCAN": 3134.6, "LDA": 3123.8, "PBE0": 3133.2, "ωB97M-V": 3136.4, "Hartree–Fock": 3140.0, "MP2": 3139.7, "CCSD(T)": 3140.7, "ZBL": 3544.8, "Kr–C": 3127.2, "Molière": 3997.6}, {"distance_Å": 0.6, "r²SCAN": 1640.3, "LDA": 1632.8, "PBE0": 1639.5, "ωB97M-V": 1641.7, "Hartree–Fock": 1642.7, "MP2": 1640.3, "CCSD(T)": 1642.0, "ZBL": 1960.2, "Kr–C": 1693.9, "Molière": 2265.8}, {"distance_Å": 0.7, "r²SCAN": 921.9, "LDA": 916.1, "PBE0": 921.6, "ωB97M-V": 923.3, "Hartree–Fock": 924.7, "MP2": 920.8, "CCSD(T)": 922.8, "ZBL": 1142.6, "Kr–C": 967.6, "Molière": 1324.1}, {"distance_Å": 0.8, "r²SCAN": 553.7, "LDA": 548.7, "PBE0": 553.7, "ωB97M-V": 555.2, "Hartree–Fock": 558.0, "MP2": 552.7, "CCSD(T)": 554.9, "ZBL": 692.7, "Kr–C": 574.2, "Molière": 790.5}, {"distance_Å": 0.9, "r²SCAN": 345.6, "LDA": 341.2, "PBE0": 345.8, "ωB97M-V": 347.1, "Hartree–Fock": 351.5, "MP2": 344.7, "CCSD(T)": 347.1, "ZBL": 433.2, "Kr–C": 350.4, "Molière": 479.5}, {"distance_Å": 1.0, "r²SCAN": 221.2, "LDA": 217.3, "PBE0": 221.7, "ωB97M-V": 223.0, "Hartree–Fock": 228.2, "MP2": 220.1, "CCSD(T)": 222.9, "ZBL": 278.1, "Kr–C": 218.2, "Molière": 294.6}, {"distance_Å": 1.1, "r²SCAN": 145.1, "LDA": 141.7, "PBE0": 145.6, "ωB97M-V": 146.8, "Hartree–Fock": 152.3, "MP2": 143.9, "CCSD(T)": 146.7, "ZBL": 182.7, "Kr–C": 137.9, "Molière": 182.8}, {"distance_Å": 1.2, "r²SCAN": 96.27, "LDA": 93.46, "PBE0": 96.89, "ωB97M-V": 97.85, "Hartree–Fock": 103.1, "MP2": 95.51, "CCSD(T)": 97.88, "ZBL": 122.4, "Kr–C": 88.23, "Molière": 114.3}, {"distance_Å": 1.3, "r²SCAN": 65.16, "LDA": 62.69, "PBE0": 65.56, "ωB97M-V": 66.34, "Hartree–Fock": 70.8, "MP2": 64.64, "CCSD(T)": 66.64, "ZBL": 83.61, "Kr–C": 56.95, "Molière": 72.04}, {"distance_Å": 1.4, "r²SCAN": 44.49, "LDA": 42.3, "PBE0": 44.83, "ωB97M-V": 45.53, "Hartree–Fock": 49.6, "MP2": 44.19, "CCSD(T)": 45.87, "ZBL": 58.07, "Kr–C": 37.03, "Molière": 45.66}, {"distance_Å": 1.5, "r²SCAN": 30.72, "LDA": 28.78, "PBE0": 31.01, "ωB97M-V": 31.64, "Hartree–Fock": 35.32, "MP2": 30.54, "CCSD(T)": 31.98, "ZBL": 40.95, "Kr–C": 24.22, "Molière": 29.08}, {"distance_Å": 1.6, "r²SCAN": 21.16, "LDA": 19.55, "PBE0": 21.45, "ωB97M-V": 22.09, "Hartree–Fock": 25.28, "MP2": 21.21, "CCSD(T)": 22.42, "ZBL": 29.28, "Kr–C": 15.92, "Molière": 18.61}, {"distance_Å": 1.8, "r²SCAN": 10.06, "LDA": 8.844, "PBE0": 10.3, "ωB97M-V": 10.81, "Hartree–Fock": 13.27, "MP2": 10.27, "CCSD(T)": 11.06, "ZBL": 15.52, "Kr–C": 6.967, "Molière": 7.706}, {"distance_Å": 2.0, "r²SCAN": 4.806, "LDA": 3.905, "PBE0": 5.018, "ωB97M-V": 5.392, "Hartree–Fock": 7.248, "MP2": 5.273, "CCSD(T)": 5.558, "ZBL": 8.55, "Kr–C": 3.088, "Molière": 3.231}, {"distance_Å": 2.2, "r²SCAN": 2.287, "LDA": 1.634, "PBE0": 2.5, "ωB97M-V": 2.769, "Hartree–Fock": 4.114, "MP2": 2.836, "CCSD(T)": 2.9, "ZBL": 4.853, "Kr–C": 1.383, "Molière": 1.368}, {"distance_Å": 2.4, "r²SCAN": 1.024, "LDA": 0.546, "PBE0": 1.24, "ωB97M-V": 1.46, "Hartree–Fock": 2.45, "MP2": 1.586, "CCSD(T)": 1.568, "ZBL": 2.817, "Kr–C": 0.625, "Molière": 0.584}, {"distance_Å": 2.6, "r²SCAN": 0.341, "LDA": -0.026, "PBE0": 0.551, "ωB97M-V": 0.758, "Hartree–Fock": 1.507, "MP2": 0.958, "CCSD(T)": 0.85, "ZBL": 1.662, "Kr–C": 0.284, "Molière": 0.251}, {"distance_Å": 2.8, "r²SCAN": -0.042, "LDA": -0.338, "PBE0": 0.157, "ωB97M-V": 0.364, "Hartree–Fock": 0.939, "MP2": 0.606, "CCSD(T)": 0.441, "ZBL": 0.993, "Kr–C": 0.13, "Molière": 0.109}, {"distance_Å": 3.0, "r²SCAN": -0.242, "LDA": -0.495, "PBE0": -0.053, "ωB97M-V": 0.157, "Hartree–Fock": 0.599, "MP2": 0.477, "CCSD(T)": 0.221, "ZBL": 0.599, "Kr–C": 0.06, "Molière": 0.047}], "closest_approach": {"about": "The turning point of a head-on collision with that energy in the centre-of-mass frame, by interpolating each method's energies.", "values": [{"energy_eV": 1, "distance_Å": {"r²SCAN": 2.405, "LDA": 2.3, "PBE0": 2.457, "ωB97M-V": 2.517, "Hartree–Fock": 2.773, "MP2": 2.582, "CCSD(T)": 2.548, "ZBL": 2.797, "Kr–C": 2.281, "Molière": 2.273}, "formulas'_errors_in_%_of_r²SCAN's_distance": {"ZBL": 16.3, "Kr–C": -5.2, "Molière": -5.5}, "of_the_methods_but_Hartree–Fock": {"spread_in_%_of_r²SCAN's_distance": 11.8, "against_ZBL": "all stop the atoms closer together"}}, {"energy_eV": 3, "distance_Å": {"r²SCAN": 2.128, "LDA": 2.063, "PBE0": 2.148, "ωB97M-V": 2.175, "Hartree–Fock": 2.32, "MP2": 2.181, "CCSD(T)": 2.189, "ZBL": 2.376, "Kr–C": 2.007, "Molière": 2.017}, "formulas'_errors_in_%_of_r²SCAN's_distance": {"ZBL": 11.7, "Kr–C": -5.7, "Molière": -5.2}, "of_the_methods_but_Hartree–Fock": {"spread_in_%_of_r²SCAN's_distance": 5.9, "against_ZBL": "all stop the atoms closer together"}}, {"energy_eV": 10, "distance_Å": {"r²SCAN": 1.802, "LDA": 1.769, "PBE0": 1.808, "ωB97M-V": 1.822, "Hartree–Fock": 1.892, "MP2": 1.808, "CCSD(T)": 1.829, "ZBL": 1.946, "Kr–C": 1.712, "Molière": 1.741}, "formulas'_errors_in_%_of_r²SCAN's_distance": {"ZBL": 8.0, "Kr–C": -5.0, "Molière": -3.4}, "of_the_methods_but_Hartree–Fock": {"spread_in_%_of_r²SCAN's_distance": 3.3, "against_ZBL": "all stop the atoms closer together"}}, {"energy_eV": 30, "distance_Å": {"r²SCAN": 1.506, "LDA": 1.489, "PBE0": 1.509, "ωB97M-V": 1.515, "Hartree–Fock": 1.549, "MP2": 1.505, "CCSD(T)": 1.518, "ZBL": 1.593, "Kr–C": 1.449, "Molière": 1.493}, "formulas'_errors_in_%_of_r²SCAN's_distance": {"ZBL": 5.7, "Kr–C": -3.8, "Molière": -0.9}, "of_the_methods_but_Hartree–Fock": {"spread_in_%_of_r²SCAN's_distance": 1.9, "against_ZBL": "all stop the atoms closer together"}}, {"energy_eV": 100, "distance_Å": {"r²SCAN": 1.191, "LDA": 1.183, "PBE0": 1.192, "ωB97M-V": 1.195, "Hartree–Fock": 1.208, "MP2": 1.189, "CCSD(T)": 1.195, "ZBL": 1.252, "Kr–C": 1.172, "Molière": 1.229}, "formulas'_errors_in_%_of_r²SCAN's_distance": {"ZBL": 5.2, "Kr–C": -1.6, "Molière": 3.2}, "of_the_methods_but_Hartree–Fock": {"spread_in_%_of_r²SCAN's_distance": 0.9, "against_ZBL": "all stop the atoms closer together"}}, {"energy_eV": 300, "distance_Å": {"r²SCAN": 0.931, "LDA": 0.928, "PBE0": 0.931, "ωB97M-V": 0.932, "Hartree–Fock": 0.936, "MP2": 0.93, "CCSD(T)": 0.932, "ZBL": 0.983, "Kr–C": 0.932, "Molière": 0.996}, "formulas'_errors_in_%_of_r²SCAN's_distance": {"ZBL": 5.5, "Kr–C": 0.1, "Molière": 7.0}, "of_the_methods_but_Hartree–Fock": {"spread_in_%_of_r²SCAN's_distance": 0.5, "against_ZBL": "all stop the atoms closer together"}}, {"energy_eV": 1000, "distance_Å": {"r²SCAN": 0.685, "LDA": 0.684, "PBE0": 0.685, "ωB97M-V": 0.685, "Hartree–Fock": 0.686, "MP2": 0.685, "CCSD(T)": 0.685, "ZBL": 0.726, "Kr–C": 0.694, "Molière": 0.754}, "formulas'_errors_in_%_of_r²SCAN's_distance": {"ZBL": 6.0, "Kr–C": 1.3, "Molière": 10.1}, "of_the_methods_but_Hartree–Fock": {"spread_in_%_of_r²SCAN's_distance": 0.2, "against_ZBL": "all stop the atoms closer together"}}, {"energy_eV": 3000, "distance_Å": {"r²SCAN": 0.507, "LDA": 0.506, "PBE0": 0.507, "ωB97M-V": 0.507, "Hartree–Fock": 0.507, "MP2": 0.507, "CCSD(T)": 0.507, "ZBL": 0.527, "Kr–C": 0.506, "Molière": 0.55}, "formulas'_errors_in_%_of_r²SCAN's_distance": {"ZBL": 4.0, "Kr–C": 0.0, "Molière": 8.5}, "of_the_methods_but_Hartree–Fock": {"spread_in_%_of_r²SCAN's_distance": 0.2, "against_ZBL": "all stop the atoms closer together"}}]}, "momentum_transfer_cross_section": {"about": "The classical scattering integral of 1 − cos θ over the impact area, at that energy in the centre-of-mass frame, by our own quadrature. A calculated curve counts only where it's positive, so the pair's attraction is left out. The nuclear stopping is the energy that the moving atom loses to one at rest, integrated over the impact area, and so is that area times half its loss in a head-on collision. It's for the elements' mean masses, and leaves out electronic stopping.", "values": [{"energy_eV": 100, "area_Å²": {"r²SCAN": 5.15, "LDA": 5.08, "PBE0": 5.16, "ωB97M-V": 5.18, "MP2": 5.12, "CCSD(T)": 5.19, "ZBL": 5.68, "Kr–C": 4.9, "Molière": 5.32}, "formulas'_errors_in_%_of_r²SCAN's_area": {"ZBL": 10.3, "Kr–C": -4.8, "Molière": 3.3}, "nuclear_stopping": {"Rb on Hf": {"energy_in_the_laboratory_eV": 148, "eV_Å²": {"r²SCAN": 334.0, "ZBL": 368.0}}, "Hf on Rb": {"energy_in_the_laboratory_eV": 309, "eV_Å²": {"r²SCAN": 697.0, "ZBL": 768.0}}}}, {"energy_eV": 300, "area_Å²": {"r²SCAN": 3.22, "LDA": 3.2, "PBE0": 3.22, "ωB97M-V": 3.23, "MP2": 3.21, "CCSD(T)": 3.23, "ZBL": 3.56, "Kr–C": 3.19, "Molière": 3.59}, "formulas'_errors_in_%_of_r²SCAN's_area": {"ZBL": 10.6, "Kr–C": -1.0, "Molière": 11.4}, "nuclear_stopping": {"Rb on Hf": {"energy_in_the_laboratory_eV": 444, "eV_Å²": {"r²SCAN": 626.0, "ZBL": 692.0}}, "Hf on Rb": {"energy_in_the_laboratory_eV": 927, "eV_Å²": {"r²SCAN": 1310.0, "ZBL": 1450.0}}}}, {"energy_eV": 1000, "area_Å²": {"r²SCAN": 1.79, "LDA": 1.78, "PBE0": 1.79, "ωB97M-V": 1.79, "MP2": 1.79, "CCSD(T)": 1.79, "ZBL": 2.01, "Kr–C": 1.83, "Molière": 2.14}, "formulas'_errors_in_%_of_r²SCAN's_area": {"ZBL": 12.0, "Kr–C": 2.1, "Molière": 19.4}, "nuclear_stopping": {"Rb on Hf": {"energy_in_the_laboratory_eV": 1479, "eV_Å²": {"r²SCAN": 1160.0, "ZBL": 1300.0}}, "Hf on Rb": {"energy_in_the_laboratory_eV": 3088, "eV_Å²": {"r²SCAN": 2420.0, "ZBL": 2710.0}}}}, {"energy_eV": 3000, "area_Å²": {"r²SCAN": 0.995, "LDA": 0.993, "PBE0": 0.995, "ωB97M-V": 0.995, "MP2": 0.995, "CCSD(T)": 0.996, "ZBL": 1.1, "Kr–C": 1.01, "Molière": 1.2}, "formulas'_errors_in_%_of_r²SCAN's_area": {"ZBL": 10.4, "Kr–C": 1.6, "Molière": 20.6}, "nuclear_stopping": {"Rb on Hf": {"energy_in_the_laboratory_eV": 4437, "eV_Å²": {"r²SCAN": 1930.0, "ZBL": 2140.0}}, "Hf on Rb": {"energy_in_the_laboratory_eV": 9265, "eV_Å²": {"r²SCAN": 4040.0, "ZBL": 4460.0}}}}]}, "electronic_states": {"about": "In r²SCAN. The screening is the energy as a share of the bare nuclei's repulsion. The spin is the excess of electrons with one spin over those with the other, or 2S. Where S² is well over S(S + 1), the determinant mixes several spin states, and its spin needn't be the true ground state's. Other methods' spins are given where their lowest configuration's differs. A dipole is positive if the second atom's end is. The next configuration's energy is over the lowest's, and is given only where one that was run lies within 1 eV. It has to differ in its numbers of σ, π, δ or φ electrons, or of doubly filled orbitals.", "values": [{"distance_Å": 0.35, "screening": 0.0827, "electrons": "40 σ, 45 π, 20 δ, 4 φ", "spin": 1, "S²": 0.76, "highest_filled_level_eV": -2.68, "dipole_D": -1.51, "starts_tried": 13}, {"distance_Å": 0.4, "screening": 0.0646, "electrons": "40 σ, 45 π, 20 δ, 4 φ", "spin": 1, "S²": 0.76, "highest_filled_level_eV": -3.28, "dipole_D": 0.56, "spin_in_other_methods": {"Hartree–Fock": 3}, "next_configuration_eV": 0.52, "starts_tried": 14}, {"distance_Å": 0.45, "screening": 0.0513, "electrons": "39 σ, 46 π, 20 δ, 4 φ", "spin": 3, "S²": 3.75, "highest_filled_level_eV": -4.05, "dipole_D": 1.24, "next_configuration_eV": 0.73, "starts_tried": 12}, {"distance_Å": 0.5, "screening": 0.0409, "electrons": "39 σ, 46 π, 20 δ, 4 φ", "spin": 3, "S²": 3.75, "highest_filled_level_eV": -3.97, "dipole_D": -1.12, "spin_in_other_methods": {"LDA": 1, "PBE0": 1, "ωB97M-V": 1, "CCSD(T)": 1}, "next_configuration_eV": 0.11, "starts_tried": 14}, {"distance_Å": 0.6, "screening": 0.0257, "electrons": "40 σ, 45 π, 20 δ, 4 φ", "spin": 1, "S²": 0.77, "highest_filled_level_eV": -3.7, "dipole_D": -3.46, "spin_in_other_methods": {"Hartree–Fock": 3}, "next_configuration_eV": 0.17, "starts_tried": 13}, {"distance_Å": 0.7, "screening": 0.0168, "electrons": "40 σ, 45 π, 20 δ, 4 φ", "spin": 1, "S²": 0.76, "highest_filled_level_eV": -3.68, "dipole_D": -3.32, "spin_in_other_methods": {"Hartree–Fock": 3}, "next_configuration_eV": 0.21, "starts_tried": 13}, {"distance_Å": 0.8, "screening": 0.0115, "electrons": "40 σ, 45 π, 20 δ, 4 φ", "spin": 1, "S²": 0.76, "highest_filled_level_eV": -3.54, "dipole_D": -2.65, "spin_in_other_methods": {"Hartree–Fock": 3}, "next_configuration_eV": 0.57, "starts_tried": 12}, {"distance_Å": 0.9, "screening": 0.00811, "electrons": "40 σ, 45 π, 20 δ, 4 φ", "spin": 1, "S²": 0.76, "highest_filled_level_eV": -3.46, "dipole_D": -1.87, "spin_in_other_methods": {"Hartree–Fock": 3}, "next_configuration_eV": 0.87, "starts_tried": 15}, {"distance_Å": 1.0, "screening": 0.00577, "electrons": "41 σ, 44 π, 20 δ, 4 φ", "spin": 1, "S²": 0.75, "highest_filled_level_eV": -3.68, "dipole_D": -1.43, "next_configuration_eV": 0.36, "starts_tried": 21}, {"distance_Å": 1.1, "screening": 0.00416, "electrons": "41 σ, 44 π, 20 δ, 4 φ", "spin": 1, "S²": 0.75, "highest_filled_level_eV": -3.82, "dipole_D": -1.12, "next_configuration_eV": 0.1, "starts_tried": 19}, {"distance_Å": 1.2, "screening": 0.00301, "electrons": "42 σ, 44 π, 19 δ, 4 φ", "spin": 1, "S²": 0.75, "highest_filled_level_eV": -3.41, "dipole_D": -0.5, "spin_in_other_methods": {"Hartree–Fock": 3}, "next_configuration_eV": 0.57, "starts_tried": 17}, {"distance_Å": 1.3, "screening": 0.00221, "electrons": "42 σ, 45 π, 18 δ, 4 φ", "spin": 3, "S²": 3.76, "highest_filled_level_eV": -3.28, "dipole_D": -0.6, "spin_in_other_methods": {"MP2": 1}, "next_configuration_eV": 0.06, "starts_tried": 19}, {"distance_Å": 1.4, "screening": 0.00162, "electrons": "42 σ, 45 π, 18 δ, 4 φ", "spin": 3, "S²": 3.76, "highest_filled_level_eV": -3.19, "dipole_D": -0.8, "next_configuration_eV": 0.46, "starts_tried": 18}, {"distance_Å": 1.5, "screening": 0.0012, "electrons": "42 σ, 45 π, 18 δ, 4 φ", "spin": 3, "S²": 3.76, "highest_filled_level_eV": -3.1, "dipole_D": -1.14, "next_configuration_eV": 0.06, "starts_tried": 22}, {"distance_Å": 1.6, "screening": 0.000883, "electrons": "42 σ, 46 π, 17 δ, 4 φ", "spin": 3, "S²": 3.77, "highest_filled_level_eV": -3.12, "dipole_D": -1.51, "next_configuration_eV": 0.24, "starts_tried": 26}, {"distance_Å": 1.8, "screening": 0.000472, "electrons": "42 σ, 46 π, 17 δ, 4 φ", "spin": 3, "S²": 3.78, "highest_filled_level_eV": -2.89, "dipole_D": -2.49, "next_configuration_eV": 0.62, "starts_tried": 17}, {"distance_Å": 2.0, "screening": 0.000251, "electrons": "42 σ, 46 π, 17 δ, 4 φ", "spin": 3, "S²": 3.78, "highest_filled_level_eV": -2.63, "dipole_D": -3.72, "next_configuration_eV": 0.64, "starts_tried": 16}, {"distance_Å": 2.2, "screening": 0.000131, "electrons": "42 σ, 46 π, 17 δ, 4 φ", "spin": 3, "S²": 3.79, "highest_filled_level_eV": -2.53, "dipole_D": -5.04, "next_configuration_eV": 0.43, "starts_tried": 19}, {"distance_Å": 2.4, "screening": 6.41e-05, "electrons": "42 σ, 46 π, 17 δ, 4 φ", "spin": 3, "S²": 3.81, "highest_filled_level_eV": -2.45, "dipole_D": -6.02, "next_configuration_eV": 0.32, "starts_tried": 19}, {"distance_Å": 2.6, "screening": 2.31e-05, "electrons": "42 σ, 46 π, 17 δ, 4 φ", "spin": 3, "S²": 3.83, "highest_filled_level_eV": -2.34, "dipole_D": -6.58, "next_configuration_eV": 0.28, "starts_tried": 19}, {"distance_Å": 2.8, "screening": -3.07e-06, "electrons": "42 σ, 46 π, 17 δ, 4 φ", "spin": 3, "S²": 3.84, "highest_filled_level_eV": -2.24, "dipole_D": -6.94, "next_configuration_eV": 0.28, "starts_tried": 19}, {"distance_Å": 3.0, "screening": -1.89e-05, "electrons": "42 σ, 46 π, 17 δ, 4 φ", "spin": 3, "S²": 3.84, "highest_filled_level_eV": -2.14, "dipole_D": -7.29, "next_configuration_eV": 0.3, "starts_tried": 20}]}, "convergence_with_the_basis": [{"distance_Å": 0.5, "r²SCAN_eV": {"double_zeta": 3161.9, "triple_zeta": 3134.6, "quadruple_zeta": 3130.9}, "triple_over_quadruple_in_%": 0.1}, {"distance_Å": 0.9, "r²SCAN_eV": {"double_zeta": 349.4, "triple_zeta": 345.6, "quadruple_zeta": 343.6}, "triple_over_quadruple_in_%": 0.6}, {"distance_Å": 1.5, "r²SCAN_eV": {"double_zeta": 30.99, "triple_zeta": 30.72, "quadruple_zeta": 30.41}, "triple_over_quadruple_in_%": 1.0}, {"distance_Å": 2.2, "r²SCAN_eV": {"double_zeta": 2.304, "triple_zeta": 2.287, "quadruple_zeta": 2.267}, "triple_over_quadruple_in_%": 0.9}], "against_VASP": {"about": "How close VASP's PAW files can come. These are other runs than those above: r²SCAN without spin and with Fermi smearing of 0.3 eV, for the pair and its atoms, so that both codes treat spin and occupations alike. The values are free energies. VASP had its PBE-made files, a cubic box of 11 Å and the stated cutoff. Its error is against PySCF with all electrons, and includes those of its frozen cores, its overlapping spheres, its cutoff and its box, and that of PySCF's basis. The box's reached 3.5% in tests with Cs, at 3 eV. VASP's error is given as a percentage only where the all-electron repulsion is over 3 eV. A null is a run that didn't converge or finish, as VASP's may not where its spheres overlap far.", "values": [{"distance_Å": 1.1, "all_electrons_eV": 144.7, "VASP_eV": {"Rb_pv and Hf at 400 eV": 43.02, "Rb_sv and Hf_pv at 400 eV": 116.4, "Rb_sv_GW and Hf_sv_GW at 900 eV": 145.8}, "error_in_%": {"Rb_pv and Hf at 400 eV": -70.3, "Rb_sv and Hf_pv at 400 eV": -19.6, "Rb_sv_GW and Hf_sv_GW at 900 eV": 0.8}}, {"distance_Å": 1.2, "all_electrons_eV": 95.97, "VASP_eV": {"Rb_pv and Hf at 400 eV": 30.24, "Rb_sv and Hf_pv at 400 eV": 88.6, "Rb_sv_GW and Hf_sv_GW at 900 eV": 101.2}, "error_in_%": {"Rb_pv and Hf at 400 eV": -68.5, "Rb_sv and Hf_pv at 400 eV": -7.7, "Rb_sv_GW and Hf_sv_GW at 900 eV": 5.4}}, {"distance_Å": 1.3, "all_electrons_eV": 64.75, "VASP_eV": {"Rb_pv and Hf at 400 eV": 21.7, "Rb_sv and Hf_pv at 400 eV": 67.06, "Rb_sv_GW and Hf_sv_GW at 900 eV": 69.64}, "error_in_%": {"Rb_pv and Hf at 400 eV": -66.5, "Rb_sv and Hf_pv at 400 eV": 3.6, "Rb_sv_GW and Hf_sv_GW at 900 eV": 7.6}}, {"distance_Å": 1.4, "all_electrons_eV": 44.26, "VASP_eV": {"Rb_pv and Hf at 400 eV": 16.11, "Rb_sv and Hf_pv at 400 eV": 48.2, "Rb_sv_GW and Hf_sv_GW at 900 eV": 47.66}, "error_in_%": {"Rb_pv and Hf at 400 eV": -63.6, "Rb_sv and Hf_pv at 400 eV": 8.9, "Rb_sv_GW and Hf_sv_GW at 900 eV": 7.7}}, {"distance_Å": 1.5, "all_electrons_eV": 30.51, "VASP_eV": {"Rb_pv and Hf at 400 eV": 12.37, "Rb_sv and Hf_pv at 400 eV": 33.53, "Rb_sv_GW and Hf_sv_GW at 900 eV": 32.5}, "error_in_%": {"Rb_pv and Hf at 400 eV": -59.4, "Rb_sv and Hf_pv at 400 eV": 9.9, "Rb_sv_GW and Hf_sv_GW at 900 eV": 6.5}}, {"distance_Å": 1.6, "all_electrons_eV": 21.13, "VASP_eV": {"Rb_pv and Hf at 400 eV": 9.673, "Rb_sv and Hf_pv at 400 eV": 23.0, "Rb_sv_GW and Hf_sv_GW at 900 eV": 22.21}, "error_in_%": {"Rb_pv and Hf at 400 eV": -54.2, "Rb_sv and Hf_pv at 400 eV": 8.8, "Rb_sv_GW and Hf_sv_GW at 900 eV": 5.1}}, {"distance_Å": 1.8, "all_electrons_eV": 10.24, "VASP_eV": {"Rb_pv and Hf at 400 eV": 6.008, "Rb_sv and Hf_pv at 400 eV": 10.78, "Rb_sv_GW and Hf_sv_GW at 900 eV": 10.57}, "error_in_%": {"Rb_pv and Hf at 400 eV": -41.3, "Rb_sv and Hf_pv at 400 eV": 5.3, "Rb_sv_GW and Hf_sv_GW at 900 eV": 3.2}}, {"distance_Å": 2.0, "all_electrons_eV": 5.02, "VASP_eV": {"Rb_pv and Hf at 400 eV": 3.725, "Rb_sv and Hf_pv at 400 eV": 5.205, "Rb_sv_GW and Hf_sv_GW at 900 eV": 5.13}, "error_in_%": {"Rb_pv and Hf at 400 eV": -25.8, "Rb_sv and Hf_pv at 400 eV": 3.7, "Rb_sv_GW and Hf_sv_GW at 900 eV": 2.2}}, {"distance_Å": 2.2, "all_electrons_eV": 2.481, "VASP_eV": {"Rb_pv and Hf at 400 eV": 2.225, "Rb_sv and Hf_pv at 400 eV": 2.579, "Rb_sv_GW and Hf_sv_GW at 900 eV": 2.52}}, {"distance_Å": 2.4, "all_electrons_eV": 1.197, "VASP_eV": {"Rb_pv and Hf at 400 eV": 1.228, "Rb_sv and Hf_pv at 400 eV": 1.269, "Rb_sv_GW and Hf_sv_GW at 900 eV": 1.225}}]}, "run_times": ["a free atom's levels in PySCF, in r²SCAN and then Hartree–Fock, to choose its frozen core, 2 runs (1 atoms): 5 to 20 s each on 16 vCPUs (AMD EPYC).", "all-electron runs of a free atom in PySCF: a search of its configurations in r²SCAN, and then LDA, PBE0, ωB97M-V, Hartree–Fock, MP2 and CCSD(T), 2 runs (1 atoms): 30 to 361 s each on 16 vCPUs (AMD EPYC).", "all-electron runs of the pair at each distance in PySCF: a search of its configurations in r²SCAN, and then LDA, PBE0, ωB97M-V, Hartree–Fock, MP2 and CCSD(T) (2 atoms): 16,672 s on 32 vCPUs (AMD EPYC).", "a search of the pair's configurations, in all-electron Hartree–Fock in PySCF (2 atoms): 8,450 s on 32 vCPUs (AMD EPYC).", "all-electron runs of a free atom in PySCF, from each high-spin filling of its s and d orbitals: r²SCAN, LDA, PBE0, ωB97M-V, Hartree–Fock, MP2 and CCSD(T) (1 atoms): 365 s on 16 vCPUs (Intel Xeon).", "all-electron r²SCAN single points without spin in PySCF, of the pair and its atoms (2 atoms): 328 s on 16 vCPUs (AMD EPYC)."]}